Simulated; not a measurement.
{"formula": "CsRbTlBr3", "space_group": "P2_1/m", "property": "spin–orbit splittings at the band edges", "method": {"name": "r²SCAN with spin–orbit coupling", "program": "dft", "known_error": "In our tests on 11 semiconductors with no atom heavier than tellurium, r²SCAN's split-off energies were typically 5% under the measured ones (in Carrier and Wei, arXiv:cond-mat/0403409), while its gaps are usually too narrow, and its spin splittings have had only one test against measurement (Sakano et al., arXiv:1205.3005)."}, "notes": ["The bands, and so the gap, were made self-consistent with spin–orbit coupling, with no atom moved.", "The crystal has an inversion, which with time reversal keeps every level twofold, so no band's spins are split.", "Coordinates of k are in the reciprocal axes of the conventional cell.", "The remaining notes are on the crystal's structure and ground state.", "Without spin–orbit coupling, the gap in r²SCAN+rVV10 of a halide of Tl or Pb is typically about 10% too narrow.", "With spin–orbit coupling a gap in r²SCAN+rVV10 is usually too narrow, so it needn't be nearer the real one than the gap without."], "structure": {"cell": {"a": 8.508, "b": 4.683, "c": 12.646, "beta": 103.1}, "sites": [["Cs", "2e", 0.1547, 0.25, 0.194], ["Rb", "2e", 0.7351, 0.25, 0.4476], ["Tl", "2e", 0.3702, 0.25, 0.8619], ["Br", "2e", 0.0576, 0.25, 0.6673], ["Br", "2e", 0.5492, 0.25, 0.6586], ["Br", "2e", 0.7621, 0.25, 0.0095]], "relaxed_in": "r²SCAN+rVV10", "starting_structure": "a calculated one from the Alexandria database"}, "values": {"r²SCAN_gap_without_the_coupling_eV": 3.55, "r²SCAN_gap_with_the_coupling_eV": 3.36, "valence_top_at": "near k = (0.5, 0.08, −0.5)", "conduction_bottom_at": "near k = (0.5, 0.48, −0.42)", "valence_spin_splitting_meV": 0, "valence_spin_splitting_coefficient_α_eV_Å": 0, "conduction_spin_splitting_meV": 0, "conduction_spin_splitting_coefficient_α_eV_Å": 0}, "ground_state": {"method": "r²SCAN+rVV10", "program": "dft", "energy_above_hull_meV_per_atom": 45, "magnetic_order": "none"}, "notes_on_the_results": {"notes": ["Without the coupling, neither edge is a threefold level that lies clear of the other bands, so no split-off energy is given."]}, "run_times": {"this_property": ["r²SCAN single point, 2 runs (12 atoms): 7 s (24 k-points) and 10 s (80 k-points) on 4 vCPUs (AMD EPYC).", "r²SCAN single point with band energies, 3 runs (12 atoms, 24 k-points): from 6 s (bands at 74 k-points) to 13 s (bands at 38 k-points) on 16 vCPUs, summing to 30 s.", "r²SCAN single point with band energies (12 atoms, 24 k-points, bands at 23 k-points): 17 s on 4 vCPUs (Intel Xeon).", "r²SCAN+SOC single point with band energies (12 atoms, 24 k-points, with a search for the band edges over many further k-points): 24 s on 16 vCPUs (Intel Xeon).", "Together these used 17 vCPU-minutes."]}}